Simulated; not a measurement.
{"formula": "Ta4VTe4", "space_group": "Pbam", "property": "relaxed structure and formation energy", "method": {"name": "r²SCAN+rVV10", "program": "dft", "known_error": "On crystals of molecules or chains in our tests, it missed measured formation enthalpies by 0.07 eV per atom and volumes by 3% on average. Its competing phases and elements may have used any of our builds. Put on one zero, their energies agreed within 0.13 meV per atom in nine of ten, but about one magnetic run in fifty ended in another state."}, "notes": ["The values with spin–orbit coupling rest on a further run, with no atom moved and the spins started along c. All the others leave it out.", "The hull is built from a list of measured and predicted phases of these elements, in the same method. Most of those were relaxed by a learned potential and then loosely by DFT, which in a few left the potential's cell as it was.", "In our tests the cohesive energies of 22 transition metals missed by 0.4 eV per atom on average, and a compound carries its elements' errors in proportion.", "The states at the Fermi level are averaged over about 0.1 eV.", "A label such as Ta1 counts that element's sites, in the structure's order.", "The formation energy is relative to bcc Ta, bcc V and trigonal Te.", "Our list of phases has no other structure of this formula, so none was compared."], "caution": "Some of these results are doubtful; see the notes after them.", "values": {"formation_energy_eV_per_atom": -0.389, "energy_above_hull_meV_per_atom": 1, "cohesive_energy_eV_per_atom": 5.76, "band_gap_eV": 0.0, "states_at_fermi_level_per_eV_per_atom": 0.26, "unenhanced_sommerfeld_coefficient_mJ_per_K2_per_mol_of_atoms": 0.62, "density_g_per_cm3": 8.84, "volume_Å3_per_atom": 26.82, "magnetic_order": "ferromagnetic", "kind_of_order_is_decided_in_this_method": false, "net_moment_μB_per_formula_unit": 0.33, "formation_energy_with_spin_orbit_eV_per_atom": -0.386, "band_gap_with_spin_orbit_eV": 0.0, "states_at_fermi_level_with_spin_orbit_per_eV_per_atom": 0.28, "dimensions_of_bonding": 1, "is_polar": false, "nearest_neighbours_Å": {"V–V": 2.4, "Ta–V": 2.65, "Ta–Te": 2.84}, "neighbours": {"Ta1, Ta2, Ta3 and Ta4": "2 V at 2.65 to 2.67 Å, 4 Te at 2.84 to 2.94 Å and 6 Ta at 3.03 to 3.35 Å", "V": "2 V at 2.40 and 2.48 Å and 8 Ta (2 at 2.65, 4 at 2.66 and 2 at 2.67 Å)", "Te1, Te2, Te3 and Te4": "4 Ta at 2.84 to 2.94 Å"}, "lowest_mixture_of_other_formulas": [{"formula": "Ta21Te13", "space_group": "P6mm", "share_of_atoms": 0.613, "formation_energy_eV_per_atom": -0.295, "structure_is_from": "the Materials Project"}, {"formula": "VTe", "space_group": "P6_3/mmc", "share_of_atoms": 0.222, "formation_energy_eV_per_atom": -0.633, "structure_is_from": "the Materials Project"}, {"formula": "Ta2Te3", "space_group": "C2/m", "share_of_atoms": 0.165, "formation_energy_eV_per_atom": -0.417, "structure_is_from": "the Materials Project"}], "energy_above_that_mixture_meV_per_atom": 1}, "structure": {"cell": {"a": 10.654, "b": 18.567, "c": 4.881}, "sites": [["Ta", "4g", 0.0661, 0.1213, 0], ["Ta", "4g", 0.2127, 0.9628, 0], ["Ta", "4h", 0.1031, 0.888, 0.5], ["Ta", "4h", 0.1961, 0.0597, 0.5], ["V", "4e", 0, 0, 0.2457], ["Te", "4g", 0.1733, 0.8115, 0], ["Te", "4g", 0.1679, 0.6003, 0], ["Te", "4h", 0.1085, 0.2049, 0.5], ["Te", "4h", 0.1436, 0.4362, 0.5]], "relaxed_in": "r²SCAN+rVV10", "before_relaxation": {"source": "a guess, made by putting other elements into another crystal's structure, and relaxing or resizing it with learned potentials", "space_group": "Pbam", "cell": {"a": 10.881, "b": 19.01, "c": 4.881}, "sites": [["Ta", "4g", 0.0676, 0.1186, 0], ["Ta", "4g", 0.2078, 0.9623, 0], ["Ta", "4h", 0.0992, 0.8894, 0.5], ["Ta", "4h", 0.1946, 0.0573, 0.5], ["V", "4e", 0, 0, 0.25], ["Te", "4g", 0.1672, 0.8138, 0], ["Te", "4g", 0.1714, 0.5961, 0], ["Te", "4h", 0.1124, 0.2002, 0.5], ["Te", "4h", 0.1501, 0.4357, 0.5]]}}, "notes_on_the_results": {"notes": ["DFT reaches this structure both by itself and after a learned potential has taken the relaxation's first steps. No distortion of lower symmetry was looked for, except any that an order of spins or orbitals brings, so the crystal may be unstable against one.", "Another state ties with parallel spins, which are shown by convention.", "Through its 4 Te, each Ta shares edges with 4 Ta, and corners with 4 Ta (Ta–Te–Ta 71 to 113°). That count leaves out V.", "The strongest bonds, judged by their lengths, form chains, and the shortest contact between those is Te–Te at 3.87 Å.", "The relaxed crystal is itself among the listed phases, one built by analogy with a form of CrTa₄Te₄.", "The magnetic order is undecided, since the lowest states are too close to rank with confidence. DFT often gives a metal weak moments that the real one lacks, so this one's may not be real."]}, "run_times": {"relaxation_and_ground_state": ["The learned potential PET-OMat, first guess at the structure, which DFT may not use (36 atoms): 13 s on 4 vCPUs (AMD EPYC).", "r²SCAN+rVV10 single point, 23 runs: from 15 s (36 atoms, 12 k-points, spin-polarised) to 8.1 min (72 atoms, 32 k-points, spin-polarised, light settings) on 16 vCPUs, summing to 54 min.", "r²SCAN+rVV10 relaxation, 9 runs (spin-polarised): from 43 s (36 atoms, 16 k-points, 8 steps) to 8.6 min (72 atoms, 56 k-points, 5 steps) on 16 vCPUs, summing to 29 min.", "r²SCAN+rVV10 single point with band energies (36 atoms, 112 k-points, bands at 81 k-points, spin-polarised): 3.5 min on 16 vCPUs (Intel Xeon).", "r²SCAN+rVV10 single point with density of states (36 atoms, 24 k-points, 192-point k-mesh for the density of states, spin-polarised): 2.3 min on 16 vCPUs (Intel Xeon).", "r²SCAN+rVV10+SOC single point with density of states (36 atoms, 24 k-points, 192-point k-mesh for the density of states): 5.2 min on 16 vCPUs (Intel Xeon).", "Together these used 25 vCPU-hours."]}}